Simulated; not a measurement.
{"formula": "FeNi2Au", "space_group": "Pmmm", "property": "Mössbauer parameters", "of": {"nucleus": "197Au"}, "method": {"name": "r²SCAN", "program": "dft", "known_error": "Those of linear gold(I) were 11 to 38% too small, and those of square-planar gold(III) up to 1.9 mm/s off, most of all where the measured one is near zero. These runs use the DFT code's usual PAW data, as the ground state did."}, "notes": ["The hyperfine field rests on the calculated magnetic order, leaves out its orbital and dipolar parts, which can be as large, and isn't given as a value. It has hardly been tested at this nucleus, and may be several times off.", "Spin–orbit coupling is left out, which can move the gradients at and beside Au. In our tests it moved some heavy elements' by next to nothing, and Bi's in Bi₂Se₃ by over half.", "The gradients are those of the magnetic state, whose order, uneven filling of the orbitals or slight distortion can give a site a gradient or an asymmetry that the structure's symmetry forbids.", "Where the asymmetry is near 1, the signs and Vzz's axis say little.", "The remaining notes are on the crystal's structure and ground state.", "r²SCAN puts the magnetic metals Cr, Fe and Co too low in energy beside many of their compounds, so one that has been made can seem unstable, most of all where that element is among its competing phases.", "r²SCAN can give a metal moments that are too large, or that the real one lacks, and can choose the wrong order."], "values": {"sites": {"Au": {"isomer_shift_mm_per_s": null, "quadrupole_splitting_mm_per_s": -1.13, "Vzz_1e21_V_per_m2": -9.55, "asymmetry": 0.86, "Vzz_axis": "along a (towards a neighbouring Au)", "contact_hyperfine_field_T": null}}}, "structure": {"cell": {"a": 2.756, "b": 3.228, "c": 5.723}, "sites": [["Fe", "1a", 0, 0, 0], ["Ni", "2t", 0.5, 0.5, 0.2178], ["Au", "1c", 0, 0, 0.5]], "relaxed_in": "r²SCAN", "starting_structure": "a calculated one from the Alexandria database"}, "ground_state": {"method": "r²SCAN", "program": "dft", "energy_above_hull_meV_per_atom": 78, "magnetic_order": "ferromagnetic"}, "notes_on_the_results": {"notes": ["The parameters are for atoms at rest. Velocities are for the γ ray of 77.3 keV. The splitting has the sign of eQVzz, for the ground level's tabulated quadrupole moment Q of +547 mb (Stone, IAEA, INDC(NDS)-0833, 2021).", "At Au the isomer shift comes out as +2.21 mm/s.", "At Au the calculation gives a contact hyperfine field of −42.7 T, counted as positive along the crystal's net spin moment.", "By Löwdin's projections in the DFT code, Au's d orbitals hold 9.71 electrons, and dxy + dx²−y² − (dxz + dyz)/2 − dz² is +0.01, with z along the axis of Vzz. These counts move charge from anions to cations, so they compare only between sites with like neighbours, and to about 0.03 electron. A positive imbalance makes Vzz more positive, but uneven p orbitals, which aren't counted, often outweigh it.", "The isomer shift is against a source in Pt, from the density at the nucleus by a straight line that is fitted to the measured shifts of 12 sites. It misses those by nearly a fifth of their range, so the shift isn't given as a value."]}, "run_times": {"this_property": ["r²SCAN single point with electric field gradients (4 atoms, 19,488 k-points, spin-polarised): 90 s on 16 vCPUs (Intel Xeon).", "r²SCAN single point with electric field gradients on a coarser k-mesh as a check (4 atoms, 7,560 k-points, spin-polarised): 78 s on 16 vCPUs (Intel Xeon).", "r²SCAN single point (4 atoms, 4,080 k-points, spin-polarised): 79 s on 16 vCPUs (Intel Xeon).", "Together these used 66 vCPU-minutes."]}}